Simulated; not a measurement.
{"material": "amorphous Si₀.₈Ta₀.₂O₂.₁ on InAs", "family": "amorphous insulators on silicon, germanium and other cubic channels", "design": {"channel": "InAs", "host": "Si", "guest": "Ta", "share": 0.2, "nitrogen": 0}, "what": "one periodic stack of amorphous Si₀.₈Ta₀.₂O₂.₁ and InAs(001), with two interfaces", "formula": "In48Ta10As40O117Si40", "method": "A stack is periodic, with two abrupt interfaces on InAs(001), and has no native oxide, interlayer, hydrogen or fixed charge. Both of the channel's faces end in In. The insulator has just enough extra anions to take the electrons of the faces' cut bonds. The insulator was melted and quenched between the faces by the learned potential PET-MAD, with every mass set to 25 u, under restraints that keep the channel whole, its back bonds free of anions, the anions apart and the film unpolarised. Then r²SCAN relaxed it for up to about eight steps at one k-point, with the channel's inner planes held, and lined up the two sides by the potentials at their atoms. The insulator's edges are medians over 6 cells of the glass alone, which PET-MAD quenched and r²SCAN relaxed. They are from PBE0 with 1/ε∞ of exact exchange, in one snapshot of PET-MAD's zero-point and 300 K vibrations. The channel's edges are HSE06's at r²SCAN's lattice, with the valence edge raised as spin–orbit coupling raises r²SCAN's. The code is our DFT code, but for the channel's lattice and spin–orbit shift and the glass's ε∞, which are VASP's.", "check_against_measurements": {"summary": "This method failed its check, against internal photoemission from one group on 12 channels and photoemission from seven groups on silicon. Between channels, a change in the insulator's conduction edge over the channel's valence edge was 0.68 eV off (root mean square), where 0.5 was allowed and predicting no change gives 0.70. A change of insulator was 0.69 eV off for electrons, against 0.64, and 0.87 for holes, against 0.92. Without silica, both were about twice as far off as predicting no change. Against internal photoemission, the conduction edges of insulators other than silica lay 0.5 eV too low on silicon, on average, and 0.5 eV too high on germanium. Barriers for holes were 0.7 eV too high on average, and Al₂O₃'s and HfO₂'s on silicon 0.9 to 2.3 eV too high. Nine of the alloy channels weren't compared, SiGe among them. The channel's gap, which the barrier for electrons subtracts, is unchecked, as are the density, the permittivity and the bonds.", "properties": {}}, "caveats": ["The potential feels no long-range field, and it sets where the ions near the interface end up, and so the interface's dipole. Melting eight pairs again in r²SCAN moved their mean barriers by up to 0.7 eV, and the standard errors leave that out.", "A stack has a gap if r²SCAN gives it over 0.3 eV at its one k-point. The others are averaged in, and the mean is unsound if they are the majority.", "By our own rule, a cell is partly crystallised if its cations' strongest Bragg peak is over half a perfect crystal's. Glassy ones have 0.15 to 0.4 of it, and some lie between.", "The hybrid's gaps of these glasses can miss those of real films by about 2 eV either way. Silica's is 9.9 eV against a measured 8.9 (Afanas'ev and Stesmans, 2000)."], "this_stack": {"electron_barrier_ev": 3.18, "hole_barrier_ev": 4.828, "r2scan_gap_at_one_k_point_ev": 1.041}, "mean_of_all_stacks": {"electron_barrier_ev": 4.225, "hole_barrier_ev": 3.783, "percent_with_a_gap": 100.0}, "partly_crystallised": false, "strongest_bragg_peak_of_the_cations": 0.159, "mean_atom_of_the_channel_faces": {"bonds_to_insulator_anions": 2.375, "bonds_to_insulator_cations": 0.125, "bonds_along_the_face": 0.0, "share_with_under_four_bonds": 0.062}, "largest_force_left_ev_angstrom": 0.062, "quench_ps": 13.8, "structure_from_learned_potential": {"lattice_angstrom": [[12.219, 0.0, 0.0], [0.0, 12.219, 0.0], [0.0, 0.0, 33.582]], "sites_fractional": [["In", 0.9817, 0.0562, 0.4807], ["In", 0.23, 0.2438, 0.4623], ["In", 0.0257, 0.5431, 0.4646], ["In", 0.2517, 0.7714, 0.4466], ["In", 0.4591, 0.9992, 0.4548], ["In", 0.7901, 0.2846, 0.4399], ["In", 0.4786, 0.4886, 0.4347], ["In", 0.7089, 0.7016, 0.4498], ["As", 0.131, 0.3922, 0.4156], ["As", 0.3623, 0.135, 0.4074], ["As", 0.1049, 0.8887, 0.411], ["As", 0.3665, 0.6354, 0.3987], ["As", 0.6275, 0.3694, 0.3992], ["As", 0.8943, 0.1187, 0.4106], ["As", 0.6115, 0.8742, 0.4153], ["As", 0.8817, 0.6272, 0.4104], ["In", 0.0111, 0.2575, 0.3658], ["In", 0.2423, 0.9936, 0.3645], ["In", 0.0049, 0.7566, 0.3636], ["In", 0.2473, 0.4961, 0.3614], ["In", 0.4947, 0.2412, 0.3609], ["In", 0.7514, 0.9972, 0.367], ["In", 0.5059, 0.7562, 0.3611], ["In", 0.7565, 0.5055, 0.3618], ["As", 0.125, 0.125, 0.3184], ["As", 0.375, 0.375, 0.3184], ["As", 0.125, 0.625, 0.3184], ["As", 0.375, 0.875, 0.3184], ["As", 0.625, 0.125, 0.3184], ["As", 0.875, 0.375, 0.3184], ["As", 0.625, 0.625, 0.3184], ["As", 0.875, 0.875, 0.3184], ["In", 0.0, 0.0, 0.2729], ["In", 0.25, 0.25, 0.2729], ["In", 0.0, 0.5, 0.2729], ["In", 0.25, 0.75, 0.2729], ["In", 0.5, 0.0, 0.2729], ["In", 0.75, 0.25, 0.2729], ["In", 0.5, 0.5, 0.2729], ["In", 0.75, 0.75, 0.2729], ["As", 0.125, 0.375, 0.2274], ["As", 0.375, 0.125, 0.2274], ["As", 0.125, 0.875, 0.2274], ["As", 0.375, 0.625, 0.2274], ["As", 0.625, 0.375, 0.2274], ["As", 0.875, 0.125, 0.2274], ["As", 0.625, 0.875, 0.2274], ["As", 0.875, 0.625, 0.2274], ["In", 0.0, 0.25, 0.1819], ["In", 0.25, 0.0, 0.1819], ["In", 0.0, 0.75, 0.1819], ["In", 0.25, 0.5, 0.1819], ["In", 0.5, 0.25, 0.1819], ["In", 0.75, 0.0, 0.1819], ["In", 0.5, 0.75, 0.1819], ["In", 0.75, 0.5, 0.1819], ["As", 0.125, 0.125, 0.1364], ["As", 0.375, 0.375, 0.1364], ["As", 0.125, 0.625, 0.1364], ["As", 0.375, 0.875, 0.1364], ["As", 0.625, 0.125, 0.1364], ["As", 0.875, 0.375, 0.1364], ["As", 0.625, 0.625, 0.1364], ["As", 0.875, 0.875, 0.1364], ["In", 0.9885, 0.0121, 0.0903], ["In", 0.2506, 0.25, 0.0942], ["In", 0.9982, 0.5081, 0.0924], ["In", 0.2419, 0.757, 0.0878], ["In", 0.4956, 0.0036, 0.0923], ["In", 0.7471, 0.2538, 0.0897], ["In", 0.4927, 0.5071, 0.0881], ["In", 0.749, 0.752, 0.092], ["As", 0.1284, 0.3792, 0.0532], ["As", 0.3755, 0.1351, 0.048], ["As", 0.1071, 0.8887, 0.0414], ["As", 0.3693, 0.6396, 0.0396], ["As", 0.6166, 0.3759, 0.0439], ["As", 0.8875, 0.152, 0.0427], ["As", 0.6187, 0.8759, 0.0488], ["As", 0.8923, 0.6512, 0.0469], ["In", 0.0212, 0.3037, 0.9919], ["In", 0.224, 0.0393, 0.006], ["In", 0.9623, 0.8019, 0.99], ["In", 0.2467, 0.4896, 0.002], ["In", 0.4869, 0.2507, 0.9944], ["In", 0.7395, 0.0215, 0.0143], ["In", 0.4853, 0.7858, 0.996], ["In", 0.7681, 0.5056, 0.015], ["O", 0.795, 0.1188, 0.7186], ["O", 0.9558, 0.4336, 0.5933], ["O", 0.7896, 0.2278, 0.95], ["O", 0.7867, 0.596, 0.8095], ["O", 0.0143, 0.3738, 0.7854], ["O", 0.9857, 0.9114, 0.8261], ["Si", 0.6332, 0.1436, 0.5953], ["Ta", 0.0011, 0.8335, 0.8787], ["O", 0.2292, 0.0175, 0.9415], ["Si", 0.0449, 0.6744, 0.6192], ["O", 0.0549, 0.217, 0.4945], ["O", 0.8883, 0.7682, 0.7809], ["O", 0.9175, 0.1833, 0.7799], ["O", 0.4686, 0.8615, 0.5603], ["O", 0.5839, 0.405, 0.6167], ["O", 0.2537, 0.6258, 0.8428], ["O", 0.998, 0.5845, 0.8018], ["O", 0.5279, 0.0179, 0.5084], ["Si", 0.4353, 0.8402, 0.8701], ["Si", 0.2761, 0.6511, 0.516], ["Si", 0.0327, 0.244, 0.7854], ["Ta", 0.2438, 0.1954, 0.9283], ["Si", 0.229, 0.878, 0.8257], ["Si", 0.5664, 0.9428, 0.5442], ["Si", 0.3377, 0.8504, 0.5686], ["Si", 0.15, 0.9037, 0.743], ["Si", 0.9821, 0.322, 0.5083], ["O", 0.6216, 0.1257, 0.9828], ["Si", 0.0658, 0.4802, 0.5724], ["Si", 0.5468, 0.8559, 0.6826], ["O", 0.5602, 0.2851, 0.7491], ["O", 0.0185, 0.9161, 0.7471], ["O", 0.0589, 0.617, 0.5749], ["O", 0.8399, 0.9246, 0.9718], ["Si", 0.6602, 0.7219, 0.6557], ["O", 0.5178, 0.1946, 0.609], ["O", 0.519, 0.5192, 0.5306], ["O", 0.2496, 0.414, 0.6845], ["Si", 0.8792, 0.5229, 0.6149], ["Si", 0.4049, 0.4509, 0.5239], ["O", 0.312, 0.9239, 0.4754], ["O", 0.5672, 0.8427, 0.8667], ["Si", 0.3106, 0.9111, 0.9395], ["O", 0.3152, 0.2697, 0.6329], ["O", 0.8828, 0.2874, 0.538], ["O", 0.2629, 0.156, 0.8726], ["O", 0.3921, 0.93, 0.9023], ["O", 0.2797, 0.1647, 0.7899], ["O", 0.6768, 0.8729, 0.5328], ["O", 0.3604, 0.864, 0.8304], ["Si", 0.6502, 0.578, 0.9388], ["O", 0.7162, 0.232, 0.4905], ["Si", 0.8125, 0.9452, 0.9241], ["O", 0.6901, 0.4521, 0.9282], ["Si", 0.639, 0.285, 0.7889], ["O", 0.5956, 0.2257, 0.915], ["Si", 0.319, 0.2989, 0.68], ["O", 0.7215, 0.6236, 0.9748], ["O", 0.2929, 0.2056, 0.7112], ["O", 0.3951, 0.401, 0.4796], ["O", 0.4757, 0.4103, 0.9036], ["O", 0.725, 0.0436, 0.9202], ["O", 0.3837, 0.4842, 0.6207], ["O", 0.5229, 0.567, 0.9544], ["O", 0.1666, 0.4632, 0.6042], ["O", 0.4677, 0.4796, 0.732], ["O", 0.3668, 0.6921, 0.4849], ["Si", 0.8143, 0.1124, 0.7682], ["O", 0.1974, 0.8366, 0.7808], ["O", 0.0702, 0.4125, 0.5301], ["O", 0.5741, 0.8135, 0.6368], ["Si", 0.2226, 0.1494, 0.7467], ["O", 0.9235, 0.9611, 0.8981], ["Si", 0.6591, 0.4685, 0.6486], ["O", 0.4044, 0.7192, 0.8849], ["O", 0.7126, 0.6372, 0.5196], ["O", 0.3631, 0.6394, 0.7704], ["O", 0.6234, 0.5493, 0.4641], ["O", 0.9254, 0.3782, 0.4692], ["Si", 0.073, 0.4767, 0.8078], ["O", 0.6276, 0.7614, 0.7017], ["O", 0.2785, 0.7381, 0.5536], ["O", 0.159, 0.8161, 0.8622], ["O", 0.871, 0.4054, 0.9825], ["O", 0.9252, 0.4868, 0.9042], ["Si", 0.2411, 0.0013, 0.5075], ["O", 0.1665, 0.6722, 0.64], ["O", 0.3026, 0.5299, 0.535], ["O", 0.7873, 0.458, 0.6389], ["O", 0.5706, 0.8175, 0.9458], ["Si", 0.6816, 0.5185, 0.8079], ["O", 0.8279, 0.607, 0.5824], ["Si", 0.8084, 0.893, 0.5393], ["O", 0.1053, 0.21, 0.7466], ["O", 0.7097, 0.4211, 0.5278], ["O", 0.0968, 0.4389, 0.8526], ["O", 0.1507, 0.1857, 0.9759], ["O", 0.3381, 0.641, 0.6744], ["O", 0.7113, 0.1295, 0.6359], ["O", 0.321, 0.5553, 0.9301], ["Si", 0.8412, 0.6461, 0.5362], ["O", 0.202, 0.3362, 0.9145], ["O", 0.2086, 0.0211, 0.736], ["O", 0.7562, 0.8395, 0.9041], ["O", 0.1133, 0.9776, 0.5021], ["O", 0.121, 0.6003, 0.9062], ["O", 0.8524, 0.9403, 0.6618], ["O", 0.3905, 0.4068, 0.9783], ["O", 0.707, 0.4003, 0.7853], ["O", 0.6335, 0.4876, 0.8504], ["Ta", 0.2582, 0.5237, 0.6447], ["Si", 0.4293, 0.4809, 0.9402], ["Si", 0.7504, 0.2918, 0.5305], ["O", 0.4095, 0.3494, 0.5561], ["O", 0.6289, 0.5976, 0.6475], ["Ta", 0.257, 0.6696, 0.8985], ["O", 0.6417, 0.4142, 0.6919], ["O", 0.2473, 0.7928, 0.934], ["O", 0.8288, 0.9099, 0.5875], ["O", 0.766, 0.3217, 0.8782], ["Si", 0.2925, 0.5642, 0.8037], ["O", 0.1903, 0.0031, 0.8274], ["O", 0.9889, 0.7956, 0.6208], ["Ta", 0.4467, 0.3315, 0.6091], ["O", 0.6957, 0.2302, 0.5683], ["O", 0.6106, 0.0222, 0.5804], ["Ta", 0.742, 0.0369, 0.6773], ["O", 0.9616, 0.5939, 0.6436], ["O", 0.1074, 0.4642, 0.9671], ["O", 0.9222, 0.7175, 0.856], ["O", 0.8568, 0.9894, 0.5133], ["Si", 0.2093, 0.133, 0.8304], ["O", 0.3993, 0.4807, 0.8084], ["O", 0.1878, 0.5027, 0.7845], ["O", 0.9908, 0.3053, 0.9276], ["O", 0.8663, 0.775, 0.5298], ["O", 0.7078, 0.171, 0.7861], ["O", 0.1825, 0.8356, 0.702], ["Ta", 0.2932, 0.7844, 0.6682], ["O", 0.8302, 0.9827, 0.7761], ["Si", 0.8662, 0.8453, 0.6265], ["O", 0.9205, 0.5729, 0.511], ["Si", 0.4636, 0.5495, 0.7731], ["Si", 0.5339, 0.3758, 0.7159], ["O", 0.3797, 0.2, 0.9488], ["O", 0.7835, 0.7506, 0.6422], ["O", 0.2796, 0.1272, 0.5013], ["Si", 0.6827, 0.1562, 0.9406], ["O", 0.4177, 0.8546, 0.6921], ["O", 0.3139, 0.8439, 0.6177], ["Ta", 0.8426, 0.3655, 0.9261], ["Ta", 0.0767, 0.4476, 0.9102], ["Si", 0.6333, 0.7896, 0.9053], ["O", 0.6509, 0.6583, 0.9005], ["O", 0.6055, 0.9754, 0.6905], ["O", 0.4522, 0.3238, 0.6816], ["Si", 0.6406, 0.5249, 0.5118], ["O", 0.3656, 0.907, 0.9835], ["O", 0.0054, 0.7849, 0.9311], ["O", 0.5742, 0.2825, 0.8306], ["O", 0.2774, 0.958, 0.5521], ["O", 0.0931, 0.1974, 0.8249], ["Ta", 0.6106, 0.3544, 0.8799], ["Si", 0.8976, 0.6651, 0.812], ["O", 0.5872, 0.5849, 0.7829], ["O", 0.1616, 0.6469, 0.4891], ["Si", 0.9308, 0.8944, 0.7837]]}, "structure_after_r2scan": {"lattice_angstrom": [[12.219, 0.0, 0.0], [0.0, 12.219, 0.0], [0.0, 0.0, 33.582]], "sites_fractional": [["In", 0.9577, 0.0484, 0.4886], ["In", 0.2648, 0.2479, 0.457], ["In", 0.9996, 0.5234, 0.4711], ["In", 0.2453, 0.7702, 0.4451], ["In", 0.46, 0.9904, 0.4558], ["In", 0.7879, 0.2742, 0.4416], ["In", 0.4725, 0.4967, 0.4392], ["In", 0.7136, 0.7005, 0.4467], ["As", 0.1259, 0.3831, 0.4188], ["As", 0.374, 0.1267, 0.4053], ["As", 0.0981, 0.888, 0.4115], ["As", 0.3634, 0.6348, 0.3979], ["As", 0.6245, 0.3733, 0.4056], ["As", 0.8952, 0.1108, 0.4128], ["As", 0.6137, 0.872, 0.4153], ["As", 0.8833, 0.6179, 0.4109], ["In", 0.0101, 0.2533, 0.3675], ["In", 0.2382, 0.9901, 0.3647], ["In", 0.0034, 0.7536, 0.3636], ["In", 0.2396, 0.4893, 0.3631], ["In", 0.5011, 0.2477, 0.3613], ["In", 0.752, 0.9987, 0.3671], ["In", 0.5055, 0.7551, 0.3611], ["In", 0.7519, 0.5013, 0.3626], ["As", 0.125, 0.125, 0.3184], ["As", 0.375, 0.375, 0.3184], ["As", 0.125, 0.625, 0.3184], ["As", 0.375, 0.875, 0.3184], ["As", 0.625, 0.125, 0.3184], ["As", 0.875, 0.375, 0.3184], ["As", 0.625, 0.625, 0.3184], ["As", 0.875, 0.875, 0.3184], ["In", 0.0, 0.0, 0.2729], ["In", 0.25, 0.25, 0.2729], ["In", 0.0, 0.5, 0.2729], ["In", 0.25, 0.75, 0.2729], ["In", 0.5, 0.0, 0.2729], ["In", 0.75, 0.25, 0.2729], ["In", 0.5, 0.5, 0.2729], ["In", 0.75, 0.75, 0.2729], ["As", 0.125, 0.375, 0.2274], ["As", 0.375, 0.125, 0.2274], ["As", 0.125, 0.875, 0.2274], ["As", 0.375, 0.625, 0.2274], ["As", 0.625, 0.375, 0.2274], ["As", 0.875, 0.125, 0.2274], ["As", 0.625, 0.875, 0.2274], ["As", 0.875, 0.625, 0.2274], ["In", 0.0, 0.25, 0.1819], ["In", 0.25, 0.0, 0.1819], ["In", 0.0, 0.75, 0.1819], ["In", 0.25, 0.5, 0.1819], ["In", 0.5, 0.25, 0.1819], ["In", 0.75, 0.0, 0.1819], ["In", 0.5, 0.75, 0.1819], ["In", 0.75, 0.5, 0.1819], ["As", 0.125, 0.125, 0.1364], ["As", 0.375, 0.375, 0.1364], ["As", 0.125, 0.625, 0.1364], ["As", 0.375, 0.875, 0.1364], ["As", 0.625, 0.125, 0.1364], ["As", 0.875, 0.375, 0.1364], ["As", 0.625, 0.625, 0.1364], ["As", 0.875, 0.875, 0.1364], ["In", 0.9916, 0.009, 0.0905], ["In", 0.2553, 0.2457, 0.0938], ["In", 0.9993, 0.5057, 0.0928], ["In", 0.2425, 0.7549, 0.0877], ["In", 0.4968, 0.0025, 0.0918], ["In", 0.7458, 0.2541, 0.0891], ["In", 0.4934, 0.5046, 0.0875], ["In", 0.7504, 0.7496, 0.0924], ["As", 0.1252, 0.3723, 0.0543], ["As", 0.378, 0.1323, 0.0461], ["As", 0.1033, 0.881, 0.041], ["As", 0.3656, 0.6339, 0.0391], ["As", 0.6116, 0.3697, 0.0424], ["As", 0.8873, 0.1471, 0.0434], ["As", 0.6162, 0.8678, 0.0492], ["As", 0.8926, 0.6479, 0.0469], ["In", 0.0159, 0.2931, 0.9938], ["In", 0.2233, 0.0314, 0.007], ["In", 0.9543, 0.7946, 0.9895], ["In", 0.24, 0.4813, 0.0021], ["In", 0.4857, 0.2429, 0.9892], ["In", 0.742, 0.0109, 0.0166], ["In", 0.4801, 0.7814, 0.9962], ["In", 0.7615, 0.5052, 0.0168], ["O", 0.774, 0.1046, 0.7195], ["O", 0.9588, 0.4075, 0.6059], ["O", 0.7871, 0.2193, 0.9553], ["O", 0.7773, 0.5756, 0.8089], ["O", 0.0014, 0.3591, 0.786], ["O", 0.9712, 0.8949, 0.8256], ["Si", 0.6092, 0.1241, 0.5958], ["Ta", 0.9875, 0.8191, 0.8781], ["O", 0.2166, 0.0063, 0.9416], ["Si", 0.0297, 0.6555, 0.6247], ["O", 0.9995, 0.1911, 0.517], ["O", 0.8724, 0.7516, 0.7807], ["O", 0.8987, 0.1704, 0.7802], ["O", 0.4439, 0.8438, 0.5607], ["O", 0.5753, 0.3822, 0.6201], ["O", 0.2442, 0.6086, 0.8443], ["O", 0.9878, 0.571, 0.8013], ["O", 0.5125, 0.0058, 0.5121], ["Si", 0.4224, 0.8279, 0.8701], ["Si", 0.2383, 0.6357, 0.5173], ["Si", 0.0155, 0.2285, 0.7856], ["Ta", 0.2324, 0.182, 0.9283], ["Si", 0.215, 0.863, 0.8258], ["Si", 0.5451, 0.9236, 0.5467], ["Si", 0.3116, 0.8394, 0.5669], ["Si", 0.1345, 0.8873, 0.7434], ["Si", 0.95, 0.311, 0.5188], ["O", 0.6227, 0.1074, 0.9861], ["Si", 0.0575, 0.4603, 0.5797], ["Si", 0.5303, 0.8379, 0.682], ["O", 0.5384, 0.2671, 0.7543], ["O", 0.0029, 0.899, 0.747], ["O", 0.0439, 0.5958, 0.581], ["O", 0.8329, 0.919, 0.9708], ["Si", 0.6441, 0.6977, 0.66], ["O", 0.4946, 0.1754, 0.6107], ["O", 0.4821, 0.5192, 0.5287], ["O", 0.2422, 0.402, 0.6881], ["Si", 0.8757, 0.4967, 0.6241], ["Si", 0.3765, 0.4402, 0.5247], ["O", 0.3066, 0.9219, 0.4732], ["O", 0.5543, 0.8318, 0.8661], ["Si", 0.2989, 0.901, 0.9395], ["O", 0.3013, 0.26, 0.6343], ["O", 0.8389, 0.3169, 0.546], ["O", 0.2473, 0.1427, 0.8723], ["O", 0.3793, 0.9187, 0.9019], ["O", 0.2626, 0.1511, 0.79], ["O", 0.653, 0.8509, 0.5357], ["O", 0.3465, 0.8496, 0.8305], ["Si", 0.6438, 0.5733, 0.9395], ["O", 0.7251, 0.2048, 0.4917], ["Si", 0.8046, 0.9411, 0.9232], ["O", 0.6833, 0.4468, 0.9291], ["Si", 0.6224, 0.2656, 0.7926], ["O", 0.5852, 0.2277, 0.9263], ["Si", 0.3054, 0.284, 0.6817], ["O", 0.7151, 0.6206, 0.9752], ["O", 0.2738, 0.1884, 0.7112], ["O", 0.3736, 0.3882, 0.48], ["O", 0.4672, 0.4038, 0.9052], ["O", 0.7215, 0.0439, 0.9191], ["O", 0.3797, 0.4704, 0.6251], ["O", 0.5165, 0.5619, 0.9552], ["O", 0.1657, 0.4479, 0.6081], ["O", 0.456, 0.4626, 0.7332], ["O", 0.3288, 0.6727, 0.4855], ["Si", 0.7967, 0.0968, 0.7688], ["O", 0.1817, 0.8202, 0.7813], ["O", 0.046, 0.3997, 0.5368], ["O", 0.5603, 0.7859, 0.6378], ["Si", 0.2048, 0.1335, 0.747], ["O", 0.917, 0.9508, 0.8976], ["Si", 0.6498, 0.4428, 0.6532], ["O", 0.3929, 0.7074, 0.8859], ["O", 0.678, 0.6003, 0.5432], ["O", 0.3532, 0.6232, 0.7722], ["O", 0.6138, 0.5678, 0.4707], ["O", 0.9212, 0.358, 0.4741], ["Si", 0.0618, 0.4623, 0.8076], ["O", 0.6043, 0.7436, 0.7045], ["O", 0.2496, 0.7271, 0.5536], ["O", 0.1465, 0.8001, 0.8623], ["O", 0.8637, 0.404, 0.9836], ["O", 0.9164, 0.4712, 0.9032], ["Si", 0.2291, 0.9985, 0.504], ["O", 0.1542, 0.6578, 0.6435], ["O", 0.2705, 0.5136, 0.5359], ["O", 0.7794, 0.4327, 0.6462], ["O", 0.5617, 0.8129, 0.9452], ["Si", 0.671, 0.5, 0.8088], ["O", 0.8302, 0.5803, 0.5908], ["Si", 0.7851, 0.8638, 0.5428], ["O", 0.0869, 0.1929, 0.7468], ["O", 0.6481, 0.3909, 0.5208], ["O", 0.0869, 0.4265, 0.8525], ["O", 0.1455, 0.1768, 0.9772], ["O", 0.3324, 0.6349, 0.6739], ["O", 0.6935, 0.1177, 0.6352], ["O", 0.3118, 0.5478, 0.9328], ["Si", 0.8111, 0.6146, 0.5443], ["O", 0.1927, 0.3241, 0.9141], ["O", 0.1923, 0.0049, 0.7372], ["O", 0.7448, 0.8373, 0.903], ["O", 0.1028, 0.9711, 0.4964], ["O", 0.1116, 0.5866, 0.9076], ["O", 0.8347, 0.9239, 0.6638], ["O", 0.3866, 0.3992, 0.9795], ["O", 0.6923, 0.3795, 0.7877], ["O", 0.6259, 0.4736, 0.8523], ["Ta", 0.2535, 0.5116, 0.6486], ["Si", 0.4224, 0.4757, 0.9418], ["Si", 0.7186, 0.2795, 0.5303], ["O", 0.3923, 0.341, 0.5576], ["O", 0.6183, 0.5716, 0.6538], ["Ta", 0.2454, 0.6584, 0.8996], ["O", 0.6299, 0.3855, 0.696], ["O", 0.2355, 0.7827, 0.9346], ["O", 0.8045, 0.8808, 0.5911], ["O", 0.7528, 0.3025, 0.8828], ["Si", 0.2817, 0.5475, 0.8049], ["O", 0.176, 0.9879, 0.8275], ["O", 0.9714, 0.7755, 0.6257], ["Ta", 0.4334, 0.3176, 0.6102], ["O", 0.6618, 0.2081, 0.5654], ["O", 0.588, 0.9991, 0.5844], ["Ta", 0.7263, 0.0248, 0.6766], ["O", 0.9545, 0.5741, 0.6522], ["O", 0.1002, 0.4506, 0.9672], ["O", 0.9081, 0.7018, 0.8558], ["O", 0.841, 0.9553, 0.5167], ["Si", 0.1932, 0.1183, 0.8305], ["O", 0.3873, 0.4623, 0.8093], ["O", 0.1771, 0.4881, 0.7847], ["O", 0.9821, 0.2943, 0.9299], ["O", 0.8352, 0.7425, 0.5345], ["O", 0.6906, 0.1517, 0.7885], ["O", 0.1678, 0.8209, 0.7026], ["Ta", 0.2756, 0.7744, 0.6667], ["O", 0.8155, 0.9673, 0.7762], ["Si", 0.8474, 0.8226, 0.6307], ["O", 0.8733, 0.545, 0.5122], ["Si", 0.452, 0.532, 0.7743], ["Si", 0.5189, 0.3542, 0.7191], ["O", 0.3688, 0.1868, 0.9475], ["O", 0.769, 0.7279, 0.649], ["O", 0.2639, 0.1258, 0.4991], ["Si", 0.6806, 0.1488, 0.9449], ["O", 0.401, 0.8467, 0.6897], ["O", 0.2878, 0.8365, 0.6163], ["Ta", 0.8346, 0.3573, 0.9293], ["Ta", 0.0687, 0.4328, 0.9104], ["Si", 0.6234, 0.7835, 0.9048], ["O", 0.6442, 0.6524, 0.9008], ["O", 0.5943, 0.9558, 0.6885], ["O", 0.4389, 0.3022, 0.6846], ["Si", 0.6102, 0.5172, 0.5163], ["O", 0.3566, 0.8994, 0.9831], ["O", 0.993, 0.7714, 0.9305], ["O", 0.5633, 0.2649, 0.8356], ["O", 0.2592, 0.9495, 0.5489], ["O", 0.0754, 0.18, 0.8249], ["Ta", 0.6022, 0.3442, 0.8832], ["Si", 0.8856, 0.6491, 0.8118], ["O", 0.5758, 0.5658, 0.7845], ["O", 0.1208, 0.6284, 0.4952], ["Si", 0.9151, 0.878, 0.7833]]}, "definitions": "The barrier for holes is the channel's valence edge less the insulator's, and that for electrons is the insulator's conduction edge less the channel's. By our own rule, the glass's valence edge passes over one filled level for every 20 anions, which in oxides usually puts it 0.2 to 0.7 eV under the highest, and with nitrogen can put it further. Its conduction edge passes over up to as many empty levels that are spread over fewer than ten atoms.", "run_times": ["r²SCAN and HSE06 on the channel's crystal in our DFT code (8 atoms): 52 s on 16 vCPUs (AMD EPYC).", "melt, quench and vibrations of the glass with PET-MAD, 6 runs (124 atoms): 1,035 to 2,204 s each on 4 vCPUs (AMD EPYC, Intel Xeon).", "r²SCAN relaxation of the glass in our DFT code, 6 runs (124 atoms): 179 to 843 s each on 16 vCPUs (AMD EPYC).", "levels of the glass in our DFT code, once with HSE06 and twice with dielectric-dependent PBE0, 6 runs (124 atoms): 319 to 1,192 s each on 16 vCPUs (AMD EPYC, Intel Xeon).", "melt and quench of the insulator on the channel with PET-MAD, 10 runs (255 atoms): 1,071 to 1,576 s each on 16 vCPUs (AMD EPYC).", "r²SCAN relaxation of the stack in our DFT code, 10 runs (255 atoms): 406 to 662 s each on 16 vCPUs (AMD EPYC, Intel Xeon)."]}